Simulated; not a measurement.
{"property": "capture of carriers at a defect's level", "host": "α-quartz SiO₂", "formula": "SiO2", "space_group": "P3_221", "defect": "Hf on a site of Si next to Zr on a site of Si", "symbol": "Hf_Si–Zr_Si", "level": "(0/-1)", "method": "Every value is calculated by DFT, and not measured, in our plane-wave PAW DFT code. Each is under its method's name: the screened hybrid HSE06; DD-r²SCAN, which is r²SCAN with a share of 1/ε∞ = 0.417 of unscreened exact exchange; the middle-range hybrid HISS; or plain r²SCAN, whose gap is too narrow. The cell has 144 sites, on r²SCAN's lattice, with one mean-value k-point and smooth cutoffs centred on 510 eV (HSE06 and HISS) and 540 eV (DD-r²SCAN and r²SCAN). Each charge's start came from a search of many sites, shapes and spins in r²SCAN and HSE06, on an earlier build. HSE06 relaxed those starts. To find two states that a downhill path joins, one charge's structure is then given the other charge and relaxed. Each method relaxed both states at those spins, and followed each along the line through the minima, with closed shells kept unpolarised. Lower electronic states were searched for at both minima's structures, and not at the other points. The points take a looser SCF tolerance than the default, which moved a test's energy by under 0.2 meV. Where the carrier leaves its orbital on the defect, the difference of the two curves is extended as a straight line. Levels have Kumagai and Oba's correction (Phys. Rev. B 89, 195205), and count from that method's own band edges. The ions beyond the cell are added, as a second vibration that a point charge displaces, to the relaxation energies, Huang–Rhys factors, light, barriers and cross-sections. Cross-sections follow Alkauskas, Yan and Van de Walle (Phys. Rev. B 90, 075202), on each method's anharmonic curves. All take HSE06's electron–phonon coupling with the bands within 26 meV of the edge, uncorrected for the cell's charge, and a point charge's Sommerfeld factor at HSE06's harmonic mean mass. That analysis is by our own code. There is no spin–orbit coupling, dispersion term, vibrational entropy or narrowing of the gap by vibrations.", "lab_check": {"result": "This kind missed most of the marks that were set before it was compared with measurements. Only its levels passed. The figures are HSE06's, mostly for Si, Ge and GaN, and no gate oxide or silicon nitride was checked.", "levels": "Passed in HSE06 and DD-r²SCAN, and missed in the other two. 55 of 57 were found, and missed by 0.13 eV on average (10% of the gap), and by up to 0.67. DD-r²SCAN's missed by 0.13, HISS's by 0.18 and r²SCAN's by 0.28. Differences within a host missed by 0.14 eV, which is 90% of their mean size, though those over 0.2 eV had the right sign in 93% of pairs. The only three in oxides (Ga₂O₃ and ZnO) were all about 0.4 eV too shallow (34 to 71% of their depth). HSE06's gaps of GaN and AlN are 8% too narrow, and the other hybrids' 5 to 16% too wide. Oxides' gaps may be further off.", "relaxation_energies": "Missed. 20 were too large by 0.17 eV on average (53% of the measured mean), as an offset and not a factor, and the other hybrids' were larger still. In GaN about 0.07 eV of that comes from how the measured ones are defined. Changes within a host were good to 28%, and those over 0.1 eV had the right sign in 96% of pairs. Ten phonon energies were 37% too low, largely as they leave out the ions beyond the cell.", "light": "Missed. All 16 energies were too low, by 0.45 eV on average (17%; DD-r²SCAN's missed by 12% and HISS's by 11%) and by up to 1.3 in ZnO, though changes over 0.2 eV within a host all had the right sign. Ten widths in GaN were within 11% on average, but their order was unreliable.", "cross_sections": "Missed badly. 30 of 44 got a value. The 16 that release under three times their relaxation energy were off by a median factor of 10, and by up to 10⁵. The other 14 were off by a median factor of about 6,000, and by up to 10¹⁰ or more, nearly all too low, as were all 7 at attractive centres.", "barriers": "Missed. The cross-sections' own had a value for only 11, which missed by 0.02 eV on average, or as much as their size. Of the 16 classical barriers on the curves, 8 were under 0.1 eV, and the rest were 0.12 to 2.3 eV. So a high barrier or a small cross-section here doesn't show that the real capture is slow."}, "known_error": "A random sample, of 69 levels of 25 defects, was repeated in HSE06 in a cell about twice as large, at one k-point. In gaps over 2 eV the levels moved by 0.3% of the gap on average, the relaxation energies by 1.5% of their mean and the barriers by 5% of theirs. In narrower gaps those were 1.3%, 7% and 27%, the last mostly in a few cases. Cross-sections typically moved under twofold, but at worst by over 10⁵ (in Ge). By the later, fuller set of those repeats, about one in nine distances between the minima, and one in seven Huang–Rhys factors, moved by 10% or more. Searching 26 crossings in all coordinates changed their barriers by about 20% of their mean, and lowered 5 by over 0.1 eV. In a small cell, VASP's HSE06 repeated 172 sums of the two relaxation energies to 0.3% of their mean in the wider gaps, and to 0.5% in the narrower. In one more it ended in another electronic state, and was 55% higher. A barrier that rests on an extended curve is rough. Searching 61 defects again, with three times the random moves, found a lower state at 7 of their 183 stable charges (4%).", "definitions": "Q is the mass-weighted distance along the straight line from the higher charge's minimum (x = 0) to the lower's (x = 1). A charge's relaxation energy is its energy at the other's structure above its own minimum. Its phonon energy is from the cell's curvature along Q about that minimum, and its Huang–Rhys factor counts the phonons in its relaxation. A barrier on the curves is the least classical energy at which the two states meet, with the carrier at its band's edge. Tunnelling or a crossing off the line can make a real activation energy far lower, and a repulsive centre's field adds to it. Marcus's is (released − λ)²/4λ, for the mean relaxation energy λ, where the two are within twofold. A capture is inverted if it releases more than the final charge's relaxation energy. Light's energies are vertical ones, between the level and that band's edge. They're given where they lie in the gap and both charges keep the carrier on the defect, and don't show that it glows. A width is at half height, for a Gaussian. It takes one vibration along the line for all those in the cell, and so is narrower than they would give wherever soft and stiff ones both take part. A cross-section is for direct capture by many phonons alone, into one final structure, and is the coefficient over √(3kT/m), with the density-of-states mass. It leaves out capture through excited or hydrogen-like states, other vibrations, Auger capture and light, so a real one can be far larger. The carrier is taken to be in its band, though many oxides trap holes by themselves. A host's atom between the sites, with an empty site beside it, has sometimes just swung aside by about 1 Å, with its bonds whole. A small v is a vacancy.", "notes_with_values_in_HSE06_unless_they_name_another_method": ["Some of these results are doubtful; see the notes after them."], "band_gap_eV": {"HSE06": 7.82, "DD-r²SCAN": 10.58, "HISS": 8.97, "r²SCAN": 6.61}, "level_above_valence_band_eV": {"HSE06": 7.55, "DD-r²SCAN": 9.19, "HISS": 8.23, "r²SCAN": 6.56}, "distance_between_the_minima_u½Å": {"HSE06": 8.93, "DD-r²SCAN": 9.04, "HISS": 8.97, "r²SCAN": 8.73}, "longest_move_of_an_atom_Å": {"HSE06": 0.86, "DD-r²SCAN": 0.71, "HISS": 0.71, "r²SCAN": 0.87}, "part_of_each_relaxation_energy_from_ions_beyond_the_cell_eV": 0.33, "states": [{"charge": 0, "net_spin_μB": 0, "structure_in_HSE06": "One Hf lies on a 4-fold site of Si, with 4 O at 1.91 to 1.93 Å. One Zr lies 0.48 Å from a 4-fold site of Si, with 4 O at 1.91 to 1.94 Å. Those two atoms are 3.48 Å apart.", "relaxation_energy_eV": {"HSE06": 2.33, "DD-r²SCAN": 1.57, "HISS": 1.54, "r²SCAN": 2.39}, "phonon_energy_meV": {"HSE06": 16, "DD-r²SCAN": 13, "HISS": 13, "r²SCAN": 17}, "Huang_Rhys_factor": {"HSE06": 130.0, "DD-r²SCAN": 98.0, "HISS": 96.0, "r²SCAN": 130.0}}, {"charge": -1, "net_spin_μB": 1, "structure_in_HSE06": "One Hf lies 0.40 Å from a 4-fold site of Si, with 5 O at 1.91 to 2.39 Å. One Zr lies 0.58 Å from a 4-fold site of Si, with 5 O at 1.96 to 2.88 Å. Those two atoms are 3.22 Å apart.", "relaxation_is_a_rough_one_from_an_extended_curve_in": "HSE06 and r²SCAN", "relaxation_energy_eV": {"HSE06": 1.59, "DD-r²SCAN": 1.51, "HISS": 1.41, "r²SCAN": 1.73}, "phonon_energy_meV": {"HSE06": 21, "DD-r²SCAN": 16, "HISS": 16, "r²SCAN": 22}, "Huang_Rhys_factor": {"HSE06": 61.0, "DD-r²SCAN": 76.0, "HISS": 70.0, "r²SCAN": 65.0}}], "electron_capture": {"reaction": "Hf_Si–Zr_Si(0) + e⁻ → Hf_Si–Zr_Si(-1)", "centre": "neutral", "energy_released_eV": {"HSE06": 0.27, "DD-r²SCAN": 1.39, "HISS": 0.74, "r²SCAN": 0.05}, "barrier_rests_on_an_extended_curve_in": "r²SCAN", "barrier_on_the_curves_eV": {"DD-r²SCAN": 0.0}, "Marcus's_barrier_eV": {"HSE06": 0.36, "DD-r²SCAN": 0.0, "HISS": 0.09, "r²SCAN": 0.49}, "absorbed_light_that_frees_the_carrier_eV": {"HSE06": 2.61, "DD-r²SCAN": 2.96, "HISS": 2.28, "r²SCAN": 2.44}, "direct_multiphonon_cross_section_at_300_K_cm²": {"HSE06": 1.8e-20, "r²SCAN": 1.1e-22}, "in_HSE06": {"coupling_eV_per_u½Å": 0.029, "coupling_taken_at": "Hf_Si–Zr_Si(-1)", "Sommerfeld_factor_at_300_K": 1.0, "coefficient_at_300_K_cm³_per_s": 2.9e-13, "cross_section_cm²": {"150 K": "under 1e-24", "450 K": 1.3e-18}, "its_activation_energy_near_300_K_eV": 0.33}}, "hole_capture": {"reaction": "Hf_Si–Zr_Si(-1) + h⁺ → Hf_Si–Zr_Si(0)", "centre": "attractive", "energy_released_eV": {"HSE06": 7.55, "DD-r²SCAN": 9.19, "HISS": 8.23, "r²SCAN": 6.56}, "barrier_rests_on_an_extended_curve_in": "DD-r²SCAN and HISS", "barrier_on_the_curves_eV": {"HSE06": "over 2.5", "DD-r²SCAN": "over 2.5", "HISS": "over 2.5", "r²SCAN": "over 2.5"}, "Marcus's_barrier_eV": {"HSE06": "over 2.5", "DD-r²SCAN": "over 2.5", "HISS": "over 2.5", "r²SCAN": 2.45}, "emitted_light_eV": {"HSE06": 5.22, "DD-r²SCAN": 7.62, "HISS": 6.69, "r²SCAN": 4.17}, "its_width_at_0_K_eV": {"HSE06": 0.62, "DD-r²SCAN": 0.53, "HISS": 0.53, "r²SCAN": 0.62}, "doubts_on_the_cross_section": "In HSE06 the capture releases over three times its relaxation energy, where one vibration gives far too little, and other routes usually take over. An attractive centre often captures much faster through its hydrogen-like states.", "direct_multiphonon_cross_section_at_300_K_cm²": {"HSE06": "under 1e-24", "r²SCAN": "under 1e-24"}, "in_HSE06": {"coupling_eV_per_u½Å": 0.011, "coupling_taken_at": "Hf_Si–Zr_Si(-1)", "Sommerfeld_factor_at_300_K": 63.0}}, "agreement_between_methods": {"the_level_lies": {"in the gap's upper half": "HSE06, DD-r²SCAN, HISS and r²SCAN"}, "the_lower_barrier_on_the_curves_is": {"the electron's": "HSE06, DD-r²SCAN, HISS and r²SCAN"}, "the_electron's_capture_is": {"not inverted": "HSE06, DD-r²SCAN, HISS and r²SCAN"}, "the_hole's_capture_is": {"inverted": "HSE06, DD-r²SCAN, HISS and r²SCAN"}, "range_of_λ_among_the_hybrids_as_percent_of_its_mean": 29}, "atoms_in_HSE06": {"orbital_that_takes_the_carrier": "By Löwdin's projections at x = 0.5 and one k-point, which can make like atoms differ, it has 67% on Zr1 (mostly d) and 5% on Si1 (mostly p), and 3% on the half of the atoms that is furthest from the defect.", "bonds_and_near_distances_that_change_most_Å_from_0_to_-1": ["O7–Hf1 3.615 → 2.387", "Zr1–Si1 3.25 → 2.83", "O8–Zr1 3.037 → 2.883", "O7–Zr1 1.940 → 2.094", "Si1–O7 1.602 → 1.662", "O2–Hf1 1.922 → 1.978", "O1–Zr1 1.908 → 1.963"], "columns": "atom | place at x = 0, in Å from the defect's middle | move to x = 1, in Å | moments at x = 0 and 1, in μB | Bader charges likewise", "nearest_atoms": ["Hf1 | 0.40 1.33 1.04 | 0.11 -0.26 -0.31 | 0.00 0.02 | 2.71 2.73", "Zr1 | -0.40 -1.33 -1.04 | -0.01 -0.02 -0.12 | 0.00 0.49 | 2.68 2.31", "O1 | -0.68 -0.09 0.38 | -0.24 -0.01 -0.12 | 0.00 0.02 | -1.27 -1.27", "O2 | -0.79 2.67 1.76 | 0.22 -0.19 -0.12 | 0.00 0.00 | -1.51 -1.54", "O3 | -1.04 -2.91 -0.13 | 0.12 -0.04 0.03 | 0.00 0.01 | -1.51 -1.54", "O4 | 1.60 0.69 2.41 | 0.03 -0.07 -0.14 | 0.00 0.00 | -1.51 -1.53", "O5 | 1.52 2.02 -0.37 | -0.07 0.14 -0.19 | 0.00 0.00 | -1.51 -1.53", "O6 | -1.48 -0.53 -2.43 | -0.07 0.05 -0.08 | 0.00 0.01 | -1.50 -1.53", "O7 | 1.50 -1.11 -1.39 | -0.04 0.61 0.61 | 0.00 0.09 | -1.51 -1.63", "O8 | -0.99 -3.46 -3.12 | -0.01 0.04 0.04 | 0.00 0.01 | -1.68 -1.68", "Si1 | 2.33 -0.55 -2.63 | -0.28 -0.03 0.30 | 0.00 0.19 | 3.34 3.16", "O9 | 2.24 -1.65 -3.80 | -0.18 -0.17 0.37 | 0.00 0.07 | -1.68 -1.70"]}, "curves_in_HSE06": {"columns": "x | Q in u½Å | the cell's energy in eV above its own minimum, of Hf_Si–Zr_Si(0) | of Hf_Si–Zr_Si(-1). Brackets mark a point that the curve leaves out, as one charge's electrons are changing their state there or before it, and a dash one that wasn't obtained.", "points": ["-0.85 | -7.59 | 2.602 | (3.263)", "-0.65 | -5.76 | 1.417 | (2.137)", "-0.45 | -4.00 | 0.632 | (1.384)", "-0.25 | -2.24 | 0.180 | (0.943)", "0.00 | 0.00 | 0.000 | (0.741)", "0.12 | 1.12 | 0.036 | (0.735)", "0.25 | 2.23 | 0.135 | (0.735)", "0.38 | 3.35 | 0.287 | 0.639", "0.50 | 4.46 | 0.491 | 0.496", "0.62 | 5.58 | 0.749 | 0.334", "0.75 | 6.70 | 1.073 | 0.177", "0.88 | 7.81 | 1.481 | 0.053", "1.00 | 8.93 | 2.001 | 0.000", "1.21 | 10.84 | 3.299 | 0.254", "1.31 | 11.73 | 4.198 | 0.649", "1.43 | 12.74 | 5.592 | 1.471", "1.53 | 13.62 | 7.299 | 2.687"]}, "host_crystal": {"primitive_cell_Å": ["4.9192 0.0000 0.0000", "-2.4596 4.2602 0.0000", "0.0000 0.0000 5.4160"], "supercell_matrix": [[-2, 1, 0], [-2, -3, 0], [2, 1, 2]], "nearest_image_Å": 13, "means_over_directions_in_r²SCAN": {"optical_permittivity": 2.4, "static_permittivity": 4.5, "mean_longitudinal_optical_phonon_meV": 124}, "masses_of_one_band_and_valley_in_HSE06": {"electron": {"density_of_states": 0.49, "harmonic_mean": 0.49}, "hole": {"density_of_states": 4.2, "harmonic_mean": 3.0}}}, "notes_on_the_results": {"notes_with_values_in_HSE06_unless_they_name_another_method": ["This Hf_Si–Zr_Si(-1) lies 0.53 eV above the lowest that was found at that charge, and so is metastable. The level between the two charges' lowest states is at 7.02 eV from the valence band's edge.", "The search for starts, in HSE06 or r²SCAN, met a state well under its own lowest Hf_Si–Zr_Si(-1), at this charge or another, in which the host had rearranged further or another defect had formed. That state wasn't taken as a start.", "In the search for starts this pair at 0 lay above its separated parts at every Fermi level, so there it isn't bound, and would last only while they can't move.", "In HSE06, DD-r²SCAN, HISS and r²SCAN an atom moves by over 0.6 Å, so one straight vibration describes the change only roughly.", "In DD-r²SCAN and HISS an atom ended over 0.25 Å from its start, so the values are for another structure than HSE06's.", "A level that involves a strongly relaxed state can depend on the cell. "]}, "run_times": ["HSE06 relaxation and search for lower electronic states in our DFT code, 4 runs (144 atoms): 19 to 59 s each on one H100.", "HSE06 in our DFT code: both charges' relaxations, the points of both curves, and the searches for lower electronic states (144 atoms): 210 s on one H100.", "HSE06 relaxation of the perfect supercell, and band edges in the primitive cell, in our DFT code (144 atoms): 15 s on one H200.", "HSE06 electron–phonon couplings with the band edges in our DFT code (144 atoms): 118 s on one H100.", "DD-r²SCAN in our DFT code: both charges' relaxations, the points of both curves, and the searches for lower electronic states (144 atoms): 263 s on one H100.", "DD-r²SCAN relaxation of the perfect supercell, and band edges in the primitive cell, in our DFT code (144 atoms): 14 s on one H200.", "HISS in our DFT code: both charges' relaxations, the points of both curves, and the searches for lower electronic states (144 atoms): 400 s on one H100.", "HISS relaxation of the perfect supercell, and band edges in the primitive cell, in our DFT code (144 atoms): 24 s on one H200.", "r²SCAN in our DFT code: both charges' relaxations, the points of both curves, and the searches for lower electronic states (144 atoms): 670 s on 32 vCPUs (Intel Xeon 6975P-C).", "r²SCAN relaxation of the perfect supercell, and band edges in the primitive cell, in our DFT code (144 atoms): 10 s on 32 vCPUs (AMD EPYC)."]}